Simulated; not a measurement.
{"what": "Modifying a surface, as before an etch: added S, on bare Rh(111)", "coverage": "9 S atoms in the cell, which is 12.1 per nm², or 3/4 for each (1×1) cell of the unreconstructed face", "series": "The coverage changes, through 1, 3, 4, 6, 9 and 12 in the cell.", "method": "Plane-wave PAW DFT in our DFT code, with a smooth cutoff centred on 570 eV, a shifted 4×4 mesh, a dipole correction, and Gaussian smearing of 0.2 eV, extrapolated to zero. Slabs and gases were relaxed in r²SCAN+rVV10. RPBE and rev-vdW-DF2 are single points on the r²SCAN+rVV10 structures and lattice, and of those only rev-vdW-DF2 has dispersion. The cell keeps the untreated lattice, so a modified layer can be strained. Energies have no zero-point, thermal or spin–orbit terms, and none is a barrier. Each slab's energy had a search for lower electronic states, spin-polarised ones included. Each gas is the lowest of a few shapes, in each functional's own lowest spin, which needn't be the measured ground state.", "starting_surface": "Rh₆₀, over 74.6 Å². The slab was cut from the bulk crystal, with 5 atomic layers. The lowest 2 are held at the bulk's places.", "search": "Basin hopping with short anneals, on the learned potentials PET-MAD-XS and PET-MAD-S (1.6), which have no spin, tried 10,728 structures, with the added atoms on the surface, in its bonds and beneath it. From the lowest, 400 more were tried on another learned potential. The lowest structures on like materials, at a lower coverage (repeated at other sites) and with other added elements were also tried here, first on a learned potential. The surface's own atoms could move, but none was added or lost. A structure didn't count if a molecule had come off, if two like added atoms had bonded, if one lay among the held atoms, or if it stood over 6 Å above the starting top. DFT calculated 17 of them and relaxed 7, with PET-MAD-S choosing the optimiser's steps. 2 others went uncalculated, for want of time. The lowest in this cell needn't be the real surface's form, nor one that it can reach.", "known_errors": "This kind's check against measurements passed for structures, and missed for energies and levels. In r²SCAN+rVV10, 25 bond lengths of adatoms on metals, Si and Ge were off by a mean 1.3% (0.03 Å), and the commonest site was right in all 30 layers, though for I on Ni(100) the lowest structure was a rebuilt one, and not the measured overlayer. It overbound H, O, Cl and I on metals by a mean 12% of the bond to the free atom (0.41 eV in 14 cases, against a mark of 8%), and by 28% in the four with a halogen. On those 14, rev-vdW-DF2 erred by 12% and RPBE by 5%. They take the lowest calculated coverage, which can be below the measured one. In r²SCAN+rVV10, eight changes of a work function, ionisation energy or electron affinity were off by a mean 38% (0.51 eV, against a mark of 25%), and 11 of 12 measured signs were right. The largest error was 87% (2.6 eV), for O on diamond, where the search found a rebuilt layer that the real surface needn't have. Against nine measured enthalpies of reactions among main-group gases, the bare electronic energies were off by a mean 2% (0.16 eV) in r²SCAN+rVV10, 8% in RPBE, 5% in rev-vdW-DF2 and 2% in HSE06. Against four of tungsten's fluorides, which also lack spin–orbit coupling, r²SCAN+rVV10 overbound by a mean 7% (0.9 eV). Removal energies haven't been checked against measurements, and aren't etch rates. They can jump by several eV between coverages, with how well the hole heals. Of about 1,600 whose remaining atoms another calculation also reached, a fifth were over 10% lower with the rest in its lowest known form. RPBE's removal energies can be far below the others'. In one test each on Si, TiN and HfO₂, relaxing the slabs in RPBE at its own volume raised them by 1, 5 and 19% (up to 0.65 eV), which closed under a fifth of that difference. A second search, twice as hard and from another seed, ended over 0.05 eV a cell above or below the first in 3 of 78 plain overlayers, and in 33 of 76 rebuilt layers. Those 33 differed by a median 3% of the mean reaction energy (0.04 eV), and four by over 10%. On the same structures and one k-point, VASP differed from our DFT code by a mean 0.7% in both 173 reaction energies (0.01 eV) and 100 removal energies (0.03 eV). Lower structures can still have been missed. A rebuilt layer's shift of levels depends on the structure that its search ended in, which all the methods share. In 76 such layers a second search moved it by a mean 22% (0.24 eV) in r²SCAN+rVV10, and by up to 2 eV, with a change of sign. It moved 78 plain overlayers' shifts by a mean 4%, and seven of those by 0.05 to 0.5 eV.", "doubts": ["Some of these results are doubtful; see the notes after them."], "lowest_structure_in_r²SCAN+rVV10": "Back bonds broken in the cell: 9. Added atoms that lie beneath a neighbour: 2. Atoms other than H, N, O, S and halogens that lie over 1.2 Å from the starting places that they best match: 3 Rh (up to 1.7 Å; 1 lifted by over 1.5 Å, and at most 1.7).", "reaction_energies_eV (negative is downhill)": [{"reaction": "1/2 S₂(g) → S(surface)", "mean_from_the_starting_surface": {"r²SCAN+rVV10": -2.25, "RPBE": -1.53, "rev-vdW-DF2": -2.1}, "methods_on_its_sign": "they agree", "mean_from_6_to_9_in_the_cell": {"r²SCAN+rVV10": -1.32, "RPBE": -0.73, "rev-vdW-DF2": -1.2}}, {"reaction": "S(g) → S(surface)", "mean_from_the_starting_surface": {"r²SCAN+rVV10": -4.67, "RPBE": -3.87, "rev-vdW-DF2": -4.56}, "methods_on_its_sign": "they agree"}, {"reaction": "H₂S(g) → S(surface) + H₂(g)", "mean_from_the_starting_surface": {"r²SCAN+rVV10": -1.43, "RPBE": -0.76, "rev-vdW-DF2": -1.33}, "methods_on_its_sign": "they agree"}], "taking_off_an_atom": {"about": "The energy to take one atom of the surface into the gas, alone or with ligands from within 5 Å. PET-MAD-S ranked up to 12 unlike atoms that have enough within that reach, mostly with only their own and the nearest others, and DFT relaxed what the easiest of those left behind. That had no further search, so each value is an upper bound on its reaction's energy in this cell. A lone atom was taken from a modified site. Bonds and moves are net changes, since a like atom can drop into the hole. Only these products were tried.", "from_this_surface": [{"leaves_as": "Rh(g)", "its_unpaired_electrons_in_r²SCAN+rVV10": 3, "energy_eV": {"r²SCAN+rVV10": 6.34, "RPBE": 5.4, "rev-vdW-DF2": 6.71}, "methods_on_the_sign": "they agree", "bonds_cut": {"Rh–Rh": 9, "Rh–S": 1}, "net_bonds_gained_by_the_rest": {"Rh–S": 4, "Rh–Rh": -1}, "atoms_tried": 7, "largest_move_of_the_rest_Å": 2.0, "doubts": ["Some of these results are doubtful; see the notes after them."], "notes_on_the_results": {"doubts": ["It's magnetic in r²SCAN+rVV10 (6.2 μB over all atoms) but hardly or not at all in RPBE, so that may be r²SCAN's known excess of magnetism."]}}], "from_the_starting_surface": [{"leaves_as": "Rh(g)", "its_unpaired_electrons_in_r²SCAN+rVV10": 3, "energy_eV": {"r²SCAN+rVV10": 7.18, "RPBE": 6.11, "rev-vdW-DF2": 7.41}, "methods_on_the_sign": "they agree", "bonds_cut": {"Rh–Rh": 9}, "atoms_tried": 1, "largest_move_of_the_rest_Å": 0.04, "doubts": ["Some of these results are doubtful; see the notes after them."], "notes_on_the_results": {"doubts": ["It's magnetic in r²SCAN+rVV10 (10.7 μB over all atoms) but hardly or not at all in RPBE, so that may be r²SCAN's known excess of magnetism.", "In r²SCAN+rVV10 the program warned of: unconfirmed state.", "In RPBE the program warned of: unconfirmed state.", "In rev-vdW-DF2 the program warned of: unconfirmed state."]}}]}, "the_modified_layer": {"about": "All in r²SCAN+rVV10, as means over each group. For the surface's own atoms, two numbers are the values before and after the modification. Bonds are judged by distance. A back bond joins two of the starting surface's atoms, other than H and terminal groups, and counts as broken once it's 25% longer or another atom has gone into it. ICOHP (more negative for a stronger covalent bond, and not a bond energy) and the bond order ICOBI come from our DFT code's own, still provisional projection, and compare only between bonds of the same elements. Bader's charges are left out where their basins are in doubt. Löwdin's depend on the projection, and show only trends.", "added_atoms": [{"atoms": "7 S, bonded to 3 Rh", "height_over_those_Å": 1.36, "Bader_charge_e": -0.25, "Löwdin_charge_e": -0.08, "S–Rh": {"length_Å": 2.251, "range_Å": [2.22, 2.28], "ICOHP_eV": -3.3, "ICOBI": 0.54}}, {"atoms": "2 S, bonded to 6 Rh, with at least one of those over 0.6 Å above it", "height_over_those_Å": 0.06, "Bader_charge_e": -0.33, "Löwdin_charge_e": 0.05, "S–Rh": {"length_Å": 2.333, "range_Å": [2.2, 2.49], "ICOHP_eV": -2.41, "ICOBI": 0.32}}], "lowest_and_highest_added_atom_over_the_starting_top_Å": [-0.6, 3.05], "mean_distance_to_the_nearest_like_added_atom_Å": {"S": 3.27}, "the_surface's_atoms": [{"atoms": "8 Rh, bonded to 1 S of the added atoms", "rise_Å": 0.02, "Bader_charge_e": [0.0, 0.06], "change_of_Löwdin_charge_e": 0.04, "size_of_the_Hirshfeld_moment_μB": [0.17, 0.03], "back_bonds_an_atom": {"before": 10.5, "kept": 10.0, "broken": 0.5}, "kept_back_bonds": {"to": "Rh", "length_Å": [2.67, 2.724], "ICOHP_eV": [-1.23, -1.11], "ICOBI": [0.23, 0.206]}}, {"atoms": "5 Rh, bonded to 2 S of the added atoms", "rise_Å": 0.23, "Bader_charge_e": [-0.03, 0.14], "change_of_Löwdin_charge_e": 0.1, "size_of_the_Hirshfeld_moment_μB": [0.22, 0.01], "back_bonds_an_atom": {"before": 9.6, "kept": 9.0, "broken": 0.6}, "kept_back_bonds": {"to": "Rh", "length_Å": [2.67, 2.783], "ICOHP_eV": [-1.26, -0.95], "ICOBI": [0.244, 0.186]}}, {"atoms": "1 Rh, bonded to 3 S of the added atoms", "rise_Å": 0.7, "Bader_charge_e": [-0.05, 0.24], "change_of_Löwdin_charge_e": 0.21, "size_of_the_Hirshfeld_moment_μB": [0.26, 0], "back_bonds_an_atom": {"before": 9.0, "kept": 9.0}, "kept_back_bonds": {"to": "Rh", "length_Å": [2.668, 2.916], "ICOHP_eV": [-1.27, -0.69], "ICOBI": [0.255, 0.154]}}, {"atoms": "2 Rh, bonded to 4 S of the added atoms", "rise_Å": 1.49, "Bader_charge_e": [-0.05, 0.35], "change_of_Löwdin_charge_e": 0.29, "size_of_the_Hirshfeld_moment_μB": [0.26, 0], "back_bonds_an_atom": {"before": 9.0, "kept": 6.0, "broken": 3.0}, "kept_back_bonds": {"to": "Rh", "length_Å": [2.679, 2.914], "ICOHP_eV": [-1.31, -0.59], "ICOBI": [0.262, 0.163]}}, {"atoms": "1 lifted Rh, bonded to 4 S of the added atoms", "rise_Å": 1.67, "Bader_charge_e": [-0.05, 0.36], "change_of_Löwdin_charge_e": 0.3, "size_of_the_Hirshfeld_moment_μB": [0.26, 0.01], "back_bonds_an_atom": {"before": 9.0, "kept": 6.0, "broken": 3.0}, "kept_back_bonds": {"to": "Rh", "length_Å": [2.679, 2.967], "ICOHP_eV": [-1.31, -0.5], "ICOBI": [0.262, 0.15]}}], "broken_back_bonds_in_the_cell": 9, "the_cell's_net_and_summed_absolute_moments_μB": {"before": [8.81, 10.3], "after": [3.59, 5.8], "note": "4.7 of that last sum lies on the held atoms at the slab's back, and not in the modified layer."}}, "levels_eV": {"work_function_before_and_after": {"r²SCAN+rVV10": [5.24, 5.02], "RPBE": [4.99, 4.74], "rev-vdW-DF2": [5.44, 5.03]}, "its_change": {"r²SCAN+rVV10": -0.22, "RPBE": -0.25, "rev-vdW-DF2": -0.41}}, "other_structures": {"others_that_r²SCAN+rVV10_relaxed_to_within_0.01_to_0.2_eV_a_cell": 4}, "structure": {"about": "Relaxed in r²SCAN+rVV10, in Cartesian Å, and without its 36 deepest atoms.", "cell": [[9.279, 0.0, 0.0], [-4.639, 8.036, 0.0], [0.0, 0.0, 28.0]], "added": ["S -1.63 5.50 13.75", "S 7.50 1.99 12.78", "S 1.49 3.87 12.78", "S 4.62 7.18 12.76", "S 3.07 0.93 12.76", "S 4.75 3.71 12.71", "S 1.37 7.11 12.71", "S -2.25 6.57 10.21", "S -0.64 3.78 10.10"], "others": ["Rh -0.75 3.97 12.37", "Rh -0.78 6.92 12.19", "Rh 5.99 5.47 12.19", "Rh 1.42 0.21 11.39", "Rh 1.51 5.47 11.18", "Rh 6.11 2.77 11.18", "Rh 1.50 2.79 10.80", "Rh 8.43 1.43 10.80", "Rh 3.78 6.73 10.74", "Rh 3.87 1.43 10.74", "Rh 3.85 4.11 10.71", "Rh 6.11 0.06 10.71", "Rh 5.39 6.69 8.63", "Rh 3.11 0.02 8.63", "Rh 0.78 1.33 8.60", "Rh 5.37 4.00 8.57", "Rh 0.81 6.72 8.57", "Rh 3.09 5.37 8.55", "Rh 5.40 1.35 8.55", "Rh -1.53 5.32 8.53", "Rh 7.73 0.00 8.53", "Rh 3.09 2.68 8.53", "Rh 0.85 4.05 8.51", "Rh 7.66 2.63 8.51"]}, "notes_on_the_results": {"doubts": ["It's magnetic in r²SCAN+rVV10 (5.8 μB over all atoms) but hardly or not at all in RPBE, so that may be r²SCAN's known excess of magnetism.", "Of the starting surface: It's magnetic in r²SCAN+rVV10 (10.3 μB over all atoms) but hardly or not at all in RPBE, so that may be r²SCAN's known excess of magnetism."]}, "run_times": ["r²SCAN+rVV10 relaxation of the starting surface in our DFT code, with other functionals' single points (60 atoms): 2,460 s on 16 vCPUs (AMD EPYC).", "r²SCAN+rVV10 relaxations of a gas in our DFT code, with other functionals' single points, 5 runs (1 to 3 atoms): 29 to 671 s each on 8 vCPUs (AMD EPYC).", "relaxations with the treatment undone, on the learned potential PET-MAD-S (1.6): 22 s on 32 vCPUs (Intel Xeon).", "r²SCAN+rVV10 relaxations of the surfaces that products leave behind, in our DFT code, with other functionals' single points, 2 runs (59 to 68 atoms): 1,596 to 2,409 s each on 32 vCPUs (AMD EPYC).", "basin hopping on the learned potentials PET-MAD-XS and PET-MAD-S (1.6), 2 runs (69 atoms): 1,055 to 1,270 s each on 16 vCPUs (AMD EPYC, Intel Xeon).", "random changes to structures, with no calculation, 2 runs: 7 to 12 s each on 4 vCPUs (AMD EPYC, Intel Xeon).", "relaxations with a learned potential, and not DFT, 5 runs (69 atoms): 1 to 24 s each on one shared H100.", "r²SCAN+rVV10 relaxations of a coverage's candidates in our DFT code, with other functionals' single points (69 atoms): 18,262 s on 32 vCPUs (Intel Xeon)."]}